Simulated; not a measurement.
{"formula": "Cs4LaCe3Se8", "space_group": "R-3m", "property": "orbital make-up of the electronic states", "method": {"name": "r²SCAN+rVV10, with Löwdin's projections of the states", "program": "our DFT code", "known_error": "In our tests on 61 crystals, our DFT code and VASP agreed within 0.05 eV on a centre and 1 point on a share nine times in ten, but another choice of orbitals often changes a share by 10 to 60% of itself, and typically moves a centre by 0.1 eV, or by 0.3 for an early metal's d and 0.7 for a metal's p."}, "notes": ["Our DFT code projects the states on free atoms' orbitals, made orthogonal by Löwdin's method, and our own script averages over energy, so counts and shares are approximate.", "A shell's centre is the mean energy of the middle 80% of its filled states, over all its element's atoms, and its marks are the means around their 10% and 90% points. Its count includes its share of the bonds, so a formally empty shell has one too.", "Energies are from the valence-band top, and states are counted down to −12 eV, or −17 for Cs 5p, La 5d, Ce 5d and Se 4p. A shell may have gaps between its marks, so its centre is a mean and needn't be a level. Weight in a distant band can pull a mark far out, and the centre too.", "The shares of the highest filled and the lowest empty state are means over any states that are degenerate with them. Those within 0.3 eV can differ, since a flatter band nearby can outweigh that state.", "The rest of the states lies in shells that aren't named, such as most elements' outer s, or in no orbital, as between the atoms. Most metals' empty p shells aren't projected on, so their neighbours' counts and shares take in part of that weight.", "The empty d shell of Cs isn't projected on, so the other atoms' shares take in part of that weight.", "The d shells of La and Ce are wide enough to take in part of the neighbours' states, so their weight in the filled states can be too high.", "The f shell of La is empty in the free atom, so its count is mixed in from other states, and its weight in the filled states depends much on the projection.", "These states are calculated without spin–orbit coupling, which would split Ce 4f, Cs 5p and Se 4p.", "The remaining notes are on the crystal's structure and ground state.", "r²SCAN leaves the 4f electron of trivalent Ce at the Fermi level, which can make an insulator a metal. A partly filled 4f shell has several states in r²SCAN, and a calculation can end in one that is up to 0.1 eV per atom above the lowest.", "r²SCAN+rVV10 can choose the wrong magnetic order, or give one to a crystal that really has none."], "caution": "The crystal's structure or ground state is in some doubt; see the notes after the results.", "values": {"filled_shells": {"Cs 5p": {"electrons_per_atom": 6.0, "centre_eV": -9.38, "lower_mark_eV": -9.7, "upper_mark_eV": -9.2}, "La 5d": {"electrons_per_atom": 1.7, "centre_eV": null, "lower_mark_eV": null, "upper_mark_eV": -2.3}, "La 4f": {"electrons_per_atom": 0.2, "centre_eV": -2.04, "lower_mark_eV": -2.9, "upper_mark_eV": -1.7}, "Ce 5d": {"electrons_per_atom": 1.7, "centre_eV": null, "lower_mark_eV": null, "upper_mark_eV": -2.3}, "Ce 4f": {"electrons_per_atom": 1.2, "centre_eV": -0.24, "lower_mark_eV": -2.0, "upper_mark_eV": 0.0}, "Se 4p": {"electrons_per_atom": 4.8, "centre_eV": -2.55, "lower_mark_eV": -3.4, "upper_mark_eV": -1.8}}, "shares_within_0.3_eV_of_the_valence_band_top_percent": {"Ce 4f": 99}, "shares_within_0.3_eV_of_the_conduction_band_bottom_percent": {"Ce 4f": 85, "Ce 5d": 6, "La 5d": 2, "Se 4p": 2, "the rest": 4}, "shares_of_the_highest_filled_state_percent": {"Ce 4f": 100}, "shares_of_the_lowest_empty_state_percent": {"Ce 5d": 48, "La 5d": 18, "Se 4p": 5, "the rest": 29}, "other_spins_edge_below_the_valence_band_top_eV": 0.02, "other_spins_edge_above_the_conduction_band_bottom_eV": 0.03, "top_and_bottom_have_opposite_spins": false}, "structure": {"cell": {"a": 8.839, "c": 24.938}, "sites": [["Cs", "3a", 0, 0, 0], ["Cs", "9e", 0.5, 0, 0], ["La", "3b", 0, 0, 0.5], ["Ce", "9d", 0.5, 0, 0.5], ["Se", "6c", 0, 0, 0.2304], ["Se", "18h", 0.1655, 0.8345, 0.1026]], "relaxed_in": "r²SCAN+rVV10", "starting_structure": "a calculated one from the Alexandria database"}, "ground_state": {"method": "r²SCAN+rVV10", "program": "our DFT code", "energy_above_hull_meV_per_atom": 0, "magnetic_order": "ferrimagnetic", "kind_of_order_is_decided_in_this_method": false}, "notes_on_the_results": {"notes": ["Part of La 5d lies far down, among the s bands, which pull its lower mark down to −11.4 eV, and can pull its centre too, which comes out at −3.59 eV, so neither is given as a value.", "Part of Ce 5d lies far down, among the s bands, which pull its lower mark down to −11.4 eV, and can pull its centre too, which comes out at −3.59 eV, so neither is given as a value.", "The highest energy at which Cs 5p holds most of the states is −9.11 eV, and the next band begins 5.20 eV above that.", "The remaining notes are on the crystal's structure and ground state.", "The magnetic order is undecided, since the lowest states are too close to rank with confidence.", "Beside the open 4f shell of trivalent Ce, the gap in r²SCAN+rVV10 usually opens at the 4f levels, and one of this size was typically a third of HSE06's in our tests."]}, "run_times": {"this_property": ["Our DFT code, r²SCAN+rVV10 single point with density of states (16 atoms, 4×4×4 k-mesh, 8×8×8 k-mesh for the density of states, spin-polarised): 2.1 min on 16 vCPUs (AMD EPYC)."]}}